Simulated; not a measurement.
{"formula": "SrZnPF", "space_group": "P4/nmm", "property": "point defect", "of": {"defect": "P on F's site"}, "method": {"name": "r²SCAN supercell at one k-point, searched from several starting structures in PBEsol, relaxed in VASP, given its energies by single points in our DFT code, corrected for its size, and set against HSE06's band edges", "program": "VASP 6.6.1 for the supercells' structures, with our DFT code for their energies, our DFT code for the band edges and the permittivity, and pydefect 0.10.1 for the correction", "known_error": "This sort of defect wasn't checked systematically, but donors' levels deeper than 0.1 eV were 0.4 eV from measured ones on average, and anion vacancies' 0.6 eV; formation energies were 0.5 eV off for Schottky and Frenkel pairs, nearly all in halides, and a like calculation of neutral oxygen vacancies was 0.8 eV off. All those tests but the oxygen vacancies' had VASP's energies for the supercells, and not our DFT code's. The cells weren't relaxed again in our DFT code, which would usually change the energies only slightly. A capture's relaxation and emission peak are more sensitive to that."}, "notes": ["Charges from +2 to −2 were calculated, in a supercell of 64 atoms whose images lie 11.4 Å apart. There, at one mean-value k-point, away from Γ, VASP relaxed 16 defect structures with PBEsol, and then, with r²SCAN, the best at each charge that the defect held. A relaxation stops, often at its first step in the second functional, once it is predicted to gain under 4 meV more in the first or 8 meV in the second, and that gain is counted. One that runs out of steps may have up to 50 meV left. The size correction (after Kumagai and Oba) uses a static permittivity of 12.1 to 16.5 by axis.", "F₂ is taken as no richer than at 1000 K and 1 bar, and all else is at 0 K.", "The remaining notes are on the crystal's structure and ground state.", "The gap in r²SCAN is typically 20 to 30% too narrow, by our tests."], "caution": "Some of these results are doubtful; see the notes after them.", "values": {"host_band_gap_eV": 1.71, "stable_charges": [2, 0], "transition_levels": [{"charges": "+2/0", "above_valence_band_eV": 0.52, "below_conduction_band_eV": 1.19}], "formation_energy_with_fermi_level_at_valence_band_top_eV": {"+2": null, "+1": 3.02, "0": null, "-1": 5.64}, "formation_energy_with_fermi_level_in_mid_gap_eV": 3.11, "growth_for_these_energies": {"favours_the_defect": "most", "chemical_potentials_from_elements_at_0_K_eV": {"P": -0.27, "F": -5.23}, "in_equilibrium_with": ["solid SrZn₂P₂ from the Materials Project", "solid SrP₂ from the Materials Project"]}, "opposite_growth": {"chemical_potentials_from_elements_at_0_K_eV": {"P": -0.69, "F": -4.93}, "in_equilibrium_with": ["elemental Zn", "solid SrF₂ from the Materials Project"], "adds_to_formation_energy_eV": 0.72}, "capture_of_a_carrier": {"charge_before": 1, "captures": "hole", "zero_phonon_line_eV": 0.94, "relaxation_energy_eV": 0.68, "mean_phonon_energy_meV": 26, "huang_rhys_factor": 25.8, "classical_barrier_to_nonradiative_capture_eV": 0.03, "emission_peak_if_radiative_eV": null, "emission_width_at_300_K_eV": null}}, "structure": {"origin_choice": 2, "cell": {"a": 4.013, "c": 9.014}, "sites": [["Sr", "2c", 0.25, 0.25, 0.3412], ["Zn", "2a", 0.75, 0.25, 0], ["P", "2c", 0.25, 0.25, 0.8392], ["F", "2b", 0.75, 0.25, 0.5]], "relaxed_in": "r²SCAN", "starting_structure": "a measured one from the Crystallography Open Database"}, "ground_state": {"method": "r²SCAN", "program": "our DFT code", "energy_above_hull_meV_per_atom": 0, "magnetic_order": "none"}, "notes_on_the_results": {"notes": ["Aligned by the mean electrostatic potential, HSE06's valence-band top lies 0.29 eV below r²SCAN's, and its conduction-band bottom 0.23 eV above r²SCAN's, whose gap is 1.19 eV with the supercell's settings. Unless it is said below, a deep level stays put while those edges move, so its depth changes by that edge's shift.", "The formation energies and levels are from single points in our DFT code with r²SCAN, at the same k-point, on the structures that VASP relaxed: the perfect cell's and the defect's at charges of +2, +1, 0, −1 and −2. The elements' energies are our DFT code's too, as the chemical potentials are. The structures, the spins, the orbitals that decide which states count and the relaxation that follows a capture are VASP's. So are r²SCAN's own gap and band edges above.", "The level (+2/0) takes more than one electron at once (negative U), and there the charge +1 lies 0.43 eV higher.", "At a charge of 0, it has 1 P at 2.07 Å and 2 F at 2.84 Å, where F had 4 Sr at 2.46 Å and 4 F at 2.84 Å (of which 4 Sr are now 2.83 to 4.81 Å away and 2 F are now 4.38 Å away), and lies 2.3 Å off the site. At a charge of +2, it has 2 P at 2.21 Å, where F had 4 Sr at 2.46 Å and 4 F at 2.84 Å (of which 4 Sr are now 2.74 to 3.72 Å away and 4 F are now 3.35 to 3.38 Å away), and lies 1.8 Å off the site, and 2 Sr atoms have moved 0.7 Å away from the defect's site.", "At a charge of +1 the defect can capture a hole from the valence-band top, which frees 0.94 eV. The atoms then move, by 4.1 amu^½ Å in mass-weighted distance, and give 0.68 eV to phonons, so the emission peaks at 0.26 eV. Of that relaxation, 0.13 eV is the correction for the cell's size, mostly for the ions' polarisation beyond it. The motion and its forces are only those within the cell. By the forces that set off that motion, the phonons' mean energy is 26 meV, and so the Huang–Rhys factor is 26. That makes the band 0.31 eV wide at half its height in the cold, and 0.46 eV at 300 K. The two states' parabolas cross 0.03 eV up, which is the classical barrier to capture without light. Any error in HSE06's gap passes into these energies. This capture is at the level (+2/+1), 0.94 eV above the valence-band top and 0.77 eV below the conduction-band bottom. That isn't among the levels above, since the state at a charge of +1 misses being stable by 0.43 eV where it comes nearest. In that state, with one unpaired electron and 54% of the atoms' spin on three P, it has 2 P at 2.35 Å, 1 Zn at 2.44 Å and 2 Sr at 2.74 Å, where F had 4 Sr at 2.46 Å and 4 F at 2.84 Å (of which 2 Sr are now 4.08 Å away and 4 F are now 3.56 Å away), and lies 2.1 Å off the site. Stiff modes rule the phonons' mean energy, so the Huang–Rhys factor is a lower bound. By these energies so much of what the capture frees goes to phonons that it would hardly give light, so its peak and width are only for information. In our tests in GaN, this method's emission peaks were 0.15 to 0.9 eV too low.", "With the Fermi level at the valence-band top, the formation energy is 7.56 eV at a charge of −2. By these runs that charge is never stable, and in a larger cell the defect may not keep it.", "At a charge of 0 it has moved so far that it is really an interstitial beside a vacancy. Only the nearest neighbours are listed, so longer bonds may be left out.", "With two or more holes, this defect may have a lower structure than the search found, since the atoms around it can then bond or move in more ways than were tried. So the values that this is likeliest to change aren't given, and the others are for the structures that were found."]}, "run_times": {"this_property": ["Our DFT code, r²SCAN single point (8 atoms, 64 k-points): 5 s on 4 vCPUs (AMD EPYC).", "Our DFT code, HSE06 single point (8 atoms, 147 k-points): 21 s on 16 vCPUs (AMD EPYC).", "Our DFT code, r²SCAN single point with band energies (8 atoms, 128 k-points, bands at 4 k-points): 7 s on 4 vCPUs (AMD EPYC).", "Our DFT code, r²SCAN DFPT Γ-point phonons, permittivity and Born charges with their ground state (8 atoms, 144 k-points, 1,152-point k-mesh for the density and further k-points of its own for the field's response): 47 s on 16 vCPUs (AMD EPYC).", "pydefect, finite-size charge corrections, 19 runs: 2 to 5 s each on 4 vCPUs, summing to 52 s.", "Our DFT code, r²SCAN single point, 6 runs (64 atoms, 1 k-point): from 22 s to 79 s (spin-polarised, charged cell) on 4 vCPUs (Intel Xeon), summing to 4.2 min.", "Its runs, timed or not, include those on the perfect crystal, and any on an element, but not those behind its hull of competing phases."]}}